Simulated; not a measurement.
{"formula": "BaGaF5", "space_group": "P2_12_12_1", "property": "piezoelectric response", "method": {"name": "r²SCAN, from the Berry phases and stresses of strained cells, the Born charges and the vibrations at Γ, at 0 K", "program": "dft", "known_error": "In our tests of r²SCAN on three crystals like wurtzite, d₃₃ was 2 to 20% from the measured one, and a soft crystal's coefficients, or those whose electrons' and atoms' parts largely cancel, can be much further off."}, "notes": ["The coefficients are the independent ones of one domain, in Voigt's notation, with x along a and y in the plane of a and b. e is for a held strain, and d for a free crystal.", "The remaining notes are on the crystal's structure and ground state.", "The gap of a halide in r²SCAN is typically 25 to 35% too narrow, by our tests."], "caution": "The crystal's structure or ground state is in some doubt; see the notes after the results.", "structure": {"cell": {"a": 4.93, "b": 5.679, "c": 13.933}, "sites": [["Ba", "4a", 0.2243, 0.1561, 0.1586], ["Ga", "4a", 0.1802, 0.1428, 0.4152], ["F", "4a", 0.0158, 0.8619, 0.002], ["F", "4a", 0.0356, 0.8945, 0.4846], ["F", "4a", 0.1189, 0.648, 0.1701], ["F", "4a", 0.1612, 0.0731, 0.8295], ["F", "4a", 0.1905, 0.6018, 0.8447]], "relaxed_in": "r²SCAN", "starting_structure": "a measured one from the Crystallography Open Database"}, "values": {"largest_longitudinal_e_C_per_m2": 0.08, "largest_longitudinal_d_pC_per_N": 1.3, "largest_shear_d_pC_per_N": 5.6, "size_of_hydrostatic_d_pC_per_N": 0.0, "largest_longitudinal_g_mV_m_per_N": 16.6, "largest_thickness_coupling_k2_percent": 0.1, "largest_shear_thickness_coupling_k2_percent": 0.6, "largest_clamped_film_e31f_C_per_m2": 0.14, "largest_harvesting_figure_GPa": 0.2, "e_C_per_m2": {"e14": 0.14, "e25": -0.04, "e36": 0.11}, "d_pC_per_N": {"d14": 5.6, "d25": -1.4, "d36": 2.7}, "elastic_constants_GPa": {"C11": 51.0, "C12": 37.4, "C13": 22.4, "C22": 79.5, "C23": 36.0, "C33": 125, "C44": 24.8, "C55": 24.5, "C66": 40.3}}, "ground_state": {"method": "r²SCAN", "program": "dft", "energy_above_hull_meV_per_atom": 0, "magnetic_order": "none"}, "notes_on_the_results": {"notes": ["The longitudinal e is largest in size along (x, y, z) = (0.58, 0.58, 0.58), at +0.08 C/m². Of that, −0.02 comes from the electrons with the atoms held, and +0.10 from the atoms' shifts.", "A plate's most nearly longitudinal thickness vibration has a coupling k² of up to 0.1%, with the plate's normal along (x, y, z) = (0.68, 0.50, 0.53). Along it, the static permittivity with the cell held is 9.0, and the stiffness against stretching is 85 GPa. A shear thickness vibration's k² is up to 0.6%, with the normal along (x, y, z) = (0.66, 0.00, 0.75). Its motion is along (x, y, z) = (0.00, 1.00, 0.00), with an e of 0.12 C/m² in size and a stiffness at zero field of 31.6 GPa. The static permittivity along that normal is 8.9.", "In a film that its substrate holds in the plane, the transverse coefficient e₃₁,f, which is the charge on its faces for a stretch in the plane, is up to 0.14 C/m² in size, with the film's normal along (x, y, z) = (0.72, 0.61, 0.33). With that normal, e₃₁,f is −0.14 C/m² for a stretch along (x, y, z) = (0.24, −0.67, 0.70), against +0.02 for one across that. Of the −0.14, +0.01 comes from the electrons with the atoms held, and −0.15 from the atoms' shifts, to which the vibration at 107 cm⁻¹ (44% Ba, 42% F and 13% Ga, by kinetic energy) gives −0.10. The harvesting figure e₃₁,f²/ε is up to 0.2 GPa, with the normal along (x, y, z) = (0.72, 0.61, 0.33), where the film's relative permittivity is 9.1.", "In size, the largest longitudinal d is 1.3 pC/N, along (x, y, z) = (0.58, 0.58, 0.58). The largest voltage coefficient g of a plate with electrodes on its faces, which is d over the free crystal's permittivity, both along its normal, is 16.6 mV m/N, along (x, y, z) = (0.58, 0.58, 0.58). The largest shear coefficient of any cut is 5.6 pC/N in size, with the field along a, and the shear in the plane normal to the field. The crystal isn't polar, so an equal pressure on all sides gives no polarisation.", "The remaining notes are on the crystal's structure and ground state.", "Learned potentials relaxed some other structures of this formula and put them higher, and DFT didn't calculate them, so one may still be lower."]}, "run_times": {"this_property": ["r²SCAN DFPT Γ-point phonons, permittivity and Born charges with their ground state (28 atoms, 24 k-points, further k-points of its own for the field's response): 1.9 min on 16 vCPUs (AMD EPYC).", "r²SCAN single point with Berry-phase polarisation (28 atoms, 50 k-points): 2.4 min on 4 vCPUs (AMD EPYC).", "r²SCAN single point with Berry-phase polarisation, 6 runs (28 atoms, 50 k-points): 42 to 66 s each on 16 vCPUs (AMD EPYC), summing to 5.4 min.", "Together these used 2.1 vCPU-hours."]}}